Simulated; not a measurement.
{"formula": "PbSn2I6", "space_group": "R-3m", "property": "spin–orbit splittings at the band edges", "method": {"name": "r²SCAN with spin–orbit coupling", "program": "dft", "known_error": "In our tests on 11 semiconductors with no atom heavier than tellurium, r²SCAN's split-off energies were typically 5% under the measured ones (in Carrier and Wei, arXiv:cond-mat/0403409), while its gaps are usually too narrow, and its spin splittings have had only one test against measurement (Sakano et al., arXiv:1205.3005)."}, "notes": ["The bands, and so the gap, were made self-consistent with spin–orbit coupling, with no atom moved.", "The crystal has an inversion, which with time reversal keeps every level twofold, so no band's spins are split.", "Coordinates of k are in the reciprocal axes of the conventional cell.", "The remaining notes are on the crystal's structure and ground state.", "Without spin–orbit coupling, the gap in r²SCAN+rVV10 of a halide of Tl or Pb is typically about 10% too narrow.", "With spin–orbit coupling a gap in r²SCAN+rVV10 is usually too narrow, so it needn't be nearer the real one than the gap without."], "values": {"r²SCAN_gap_without_the_coupling_eV": 2.14, "r²SCAN_gap_with_the_coupling_eV": 1.56, "valence_top_at": "zone-boundary point k = (0, 0, 1.5)", "conduction_bottom_at": "zone-boundary point k = (0, 0, 1.5)", "valence_spin_splitting_meV": 0, "valence_spin_splitting_coefficient_α_eV_Å": 0, "conduction_spin_splitting_meV": 0, "conduction_spin_splitting_coefficient_α_eV_Å": 0}, "structure": {"cell": {"a": 4.501, "c": 63.421}, "sites": [["Pb", "3a", 0, 0, 0], ["Sn", "6c", 0, 0, 0.4449], ["I", "6c", 0, 0, 0.0825], ["I", "6c", 0, 0, 0.1926], ["I", "6c", 0, 0, 0.3031]], "relaxed_in": "r²SCAN+rVV10", "starting_structure": "a calculated one, made by putting other elements into a structure from the Materials Project or the Crystallography Open Database and relaxing it with the learned potential PET-OMat"}, "ground_state": {"method": "r²SCAN+rVV10", "program": "dft", "energy_above_hull_meV_per_atom": 0, "magnetic_order": "none"}, "notes_on_the_results": {"notes": ["Without the coupling, neither edge is a threefold level that lies clear of the other bands, so no split-off energy is given."]}, "run_times": {"this_property": ["r²SCAN single point, 2 runs (9 atoms): 8 s (25 k-points) and 17 s (128 k-points) on 4 vCPUs (Intel Xeon).", "r²SCAN single point with band energies, 3 runs (9 atoms, 25 k-points): from 11 s (bands at 6 k-points) to 25 s (bands at 35 k-points) on 4 vCPUs (Intel Xeon), summing to 50 s.", "r²SCAN+SOC single point with band energies (9 atoms, 25 k-points, with a search for the band edges over many further k-points): 12 s on 16 vCPUs (Intel Xeon).", "Together these used 8.2 vCPU-minutes."]}}